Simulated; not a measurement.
{"formula": "Sc2Zr2Zn", "space_group": "I4/mmm", "property": "Bader charges", "method": {"name": "r²SCAN, with Bader's analysis of the density", "program": "our DFT code", "known_error": "In our tests on over 100 crystals, our DFT code's and VASP's mean charges of an element differed by 0.01 e in the median, and by about 0.3 e at most, in perchlorates, where our DFT code's match a calculation with all the electrons."}, "notes": ["A Bader charge is not an oxidation state: in a salt it's usually smaller, and in an alloy it also counts how the atoms share the space.", "Our own script averages the atoms' charges, and gives any maximum of the density on a bond between two like atoms of a non-metal or metalloid to those atoms.", "Electrons between the atoms, as in an electride, count as an atom's unless the density has a maximum there."], "structure": {"cell": {"a": 3.206, "c": 21.007}, "sites": [["Sc", "4e", 0, 0, 0.4135], ["Zr", "4e", 0, 0, 0.196], ["Zn", "2a", 0, 0, 0]], "relaxed_in": "r²SCAN", "starting_structure": "a calculated one from the Alexandria database"}, "values": {"mean_charges_e": {"Sc": 1.23, "Zr": -0.47, "Zn": -1.5}, "mean_basin_volumes_Å3": {"Sc": 13.7, "Zr": 27.4, "Zn": 25.7}, "electrons_outside_the_atoms_per_formula_unit": 0.03}, "ground_state": {"method": "r²SCAN", "program": "our DFT code", "energy_above_hull_meV_per_atom": 50, "magnetic_order": "none"}, "notes_on_the_results": {"notes": ["The density has maxima away from the nuclei, whose 0.03 electrons per formula unit belong to no atom."]}, "run_times": {"this_property": ["Our DFT code, r²SCAN single point with Bader charges (5 atoms, 1,125 k-points): 16 s on 4 vCPUs (AMD EPYC)."]}}